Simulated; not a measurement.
{"formula": "Cs3Pm2BiS6", "space_group": "C2/m", "property": "electric field gradients and quadrupole couplings", "method": {"name": "r²SCAN+rVV10", "program": "our DFT code", "known_error": "In our tests on 74 crystals, 83 quadrupole couplings of various elements lay typically 10% from the measured ones, and within 25% four times in five, though small ones can be far off."}, "notes": ["The gradients are for atoms at rest. Vzz is the tensor's principal value of largest size. A coupling is the size of eQVzz/h, for the isotope's tabulated quadrupole moment Q (Stone, IAEA, INDC(NDS)-0833, 2021, and for Bi arXiv:2503.19488). A site's number counts its element's sites in the structure's order. The gradients are calculated with harder PAW data than usual, which can change the gradients at elements other than Bi by about a tenth.", "Spin–orbit coupling is left out, which can move the gradients at and beside Bi. In our tests it moved some heavy elements' by next to nothing, and Bi's in Bi₂Se₃ by over half.", "Any hyperfine field from the 4f moments of Pm is left out.", "The remaining notes are on the crystal's structure and ground state.", "Pm is calculated as trivalent, with its 4f electrons held in the core, so their moment and levels are left out. Its PAW file is pslibrary's, regenerated with an added f projector that was set by agreement with VASP.", "The gap in r²SCAN+rVV10 is usually too narrow, but the 4f levels that are left out, above all Pr's and Tb's, can really lie inside a wide gap, and make the real one narrower still.", "The ground state's values with spin–orbit coupling are our DFT code's without it, plus the changes that VASP finds in r²SCAN, since our DFT code can't add it with our PAW files that hold 4f electrons in the core."], "structure": {"cell": {"a": 7.227, "b": 12.518, "c": 8.39, "beta": 106.69}, "sites": [["Cs", "2a", 0, 0, 0], ["Cs", "4g", 0, 0.3345, 0], ["Pm", "4h", 0, 0.1668, 0.5], ["Bi", "2d", 0, 0.5, 0.5], ["S", "4i", 0.228, 0, 0.6883], ["S", "8j", 0.2303, 0.3326, 0.6887]], "relaxed_in": "r²SCAN+rVV10", "starting_structure": "a calculated one from the Alexandria database"}, "values": {"sites": {"Cs1": {"Vzz_1e21_V_per_m2": -15.8, "asymmetry": 0.05, "isotope": "133Cs", "quadrupole_coupling_size_MHz": 1.31, "highest_NQR_line_MHz": 0.281}, "Cs2": {"Vzz_1e21_V_per_m2": -15.8, "asymmetry": 0.03, "isotope": "133Cs", "quadrupole_coupling_size_MHz": 1.31, "highest_NQR_line_MHz": 0.281}, "Pm": {"Vzz_1e21_V_per_m2": null}, "Bi": {"Vzz_1e21_V_per_m2": -4.83, "asymmetry": 0.01, "Vzz_axis": "at 58° to its shortest bond (to S)", "isotope": "209Bi", "quadrupole_coupling_size_MHz": 49.3, "highest_NQR_line_MHz": 8.21}, "S1": {"Vzz_1e21_V_per_m2": 5.88, "asymmetry": 0.01, "isotope": "33S", "quadrupole_coupling_size_MHz": 9.86, "highest_NQR_line_MHz": 4.93}, "S2": {"Vzz_1e21_V_per_m2": 5.88, "asymmetry": 0.0, "isotope": "33S", "quadrupole_coupling_size_MHz": 9.87, "highest_NQR_line_MHz": 4.94}}}, "ground_state": {"method": "r²SCAN+rVV10", "program": "our DFT code", "energy_above_hull_meV_per_atom": 0, "magnetic_order_without_4f_moments": "none"}, "notes_on_the_results": {"notes": ["In 10²¹ V/m², Vzz comes out as +5.32 (asymmetry 0.01) at Pm. That isn't given as a value, since the 4f electrons are frozen as a round shell, which leaves out their own gradient.", "By Löwdin's projections, Bi's p orbital along the axis of Vzz holds 0.71 electrons, and the two across it 0.69 each on average. These counts move charge from anions to cations, so they compare only between sites with like neighbours, and to about 0.03 electron. In our tests an imbalance of under 0.2 electron followed the gradient poorly."]}, "run_times": {"this_property": ["Our DFT code, r²SCAN+rVV10 single point with electric field gradients (12 atoms, 100 k-points, 800 eV cutoff): 42 s on 16 vCPUs (Intel Xeon).", "Our DFT code, r²SCAN+rVV10 single point (12 atoms, 100 k-points): 16 s on 16 vCPUs (Intel Xeon).", "Together these used 15 vCPU-minutes."]}}